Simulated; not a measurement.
{"formula": "Cu3TaS4", "space_group": "P-43m", "property": "effective masses", "method": {"name": "r²SCAN without spin–orbit coupling or phonons, as the bare bands' conductivity masses, averaged over each edge's carriers at 300 K", "program": "The DFT code and BoltzTraP2 26.3.1", "known_error": "In our tests against HSE06 with spin–orbit coupling, r²SCAN's mean masses were 8% off for the electrons of 12 semiconductors and 13% off for the holes of nine, which were mostly too light."}, "notes": ["The distance to the next band is the least at one k-point, among the states within 0.1 eV of the edge.", "Spin–orbit coupling on its heavy atoms can change the masses markedly.", "Spin–orbit coupling splits a degenerate valence top, and in our tests on nine cubic crystals made the holes' density-of-states mass 1.8 times lighter.", "The remaining notes are on the crystal's structure and ground state.", "r²SCAN puts Cu's and Ag's filled d levels too high, so such a compound's gap is typically 0.6 to 1.1 eV too narrow, and can close."], "structure": {"cell": {"a": 5.493}, "sites": [["Cu", "3c", 0, 0.5, 0.5], ["Ta", "1b", 0.5, 0.5, 0.5], ["S", "4e", 0.2576, 0.2576, 0.2576]], "relaxed_in": "r²SCAN", "starting_structure": "a calculated one from the Materials Project"}, "values": {"electron_mass_mₑ": 1.3, "electron_density_of_states_mass_mₑ": 2.9, "effective_density_of_conduction_states_at_300_K_per_cm3": 1.3e+20, "conduction_bottom_at": "X", "distance_to_the_next_conduction_band_eV": 0.46, "hole_mass_mₑ": 0.99, "hole_density_of_states_mass_mₑ": 2.3, "effective_density_of_valence_states_at_300_K_per_cm3": 8.7e+19, "valence_top_at": "R", "distance_to_the_next_valence_band_eV": 0.0}, "ground_state": {"method": "r²SCAN", "program": "dft", "energy_above_hull_meV_per_atom": 0, "magnetic_order": "none"}, "notes_on_the_results": {"notes": ["Three bands meet at the valence top."]}, "run_times": {"this_property": ["r²SCAN single point with band energies, 3 runs (8 atoms, 54 k-points): from 4 s (bands at 8 k-points) to 64 s (bands at 157 k-points) on 4 vCPUs (AMD EPYC), summing to 74 s.", "r²SCAN single point with band energies, 3 runs (8 atoms, 54 k-points): from 10 s (bands at 193 k-points) to 15 s (bands at 320 k-points) on 16 vCPUs (AMD EPYC), summing to 38 s.", "BoltzTraP2, band interpolation and Boltzmann transport (8 atoms, 6 bands, 346 irreducible k-points): 16 s on 4 vCPUs (Intel Xeon).", "Together these used 16 vCPU-minutes."]}}